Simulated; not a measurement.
{"formula": "Ba2PuTaO6", "space_group": "Fm-3m", "property": "relaxed structure and formation energy", "method": {"name": "r²SCAN", "program": "dft", "known_error": "On compounds of Pa to Cm in our tests, with or without rVV10, it missed over 50 measured formation enthalpies by 0.07 to 0.08 eV per atom and 147 volumes by 2.2% on average."}, "notes": ["A learned potential took the relaxation's first steps, and DFT finished it. No distortion of lower symmetry was looked for, except any that an order of spins or orbitals brings, so the crystal may be unstable against one.", "The values with spin–orbit coupling rest on a further run, with no atom moved and the spins started along c. All the others leave it out. With Pa to Cm we haven't tested the coupling's effect on the formation energy against measurement, and it can differ much between functionals and between programs.", "The hull is built from a list of measured and predicted phases of these elements, in the same method. Most of those were relaxed by a learned potential and then loosely by DFT, which in a few left the potential's cell as it was.", "In our tests the cohesive energies of 22 transition metals missed by 0.4 eV per atom on average, and a compound carries its elements' errors in proportion.", "In our tests the cohesive energies of Th to Cm missed by up to 1 eV per atom.", "The density takes Pu's mass number as 244.", "The formation energy is relative to bcc Ba, distorted δ-Pu (not its usual form, antiferromagnetic in r²SCAN, unlike the real metal), bcc Ta and O₂ molecules.", "The relaxed crystal is itself among the listed phases, one from the Materials Project.", "A partly filled 5f shell has several states in r²SCAN, and a calculation can end in one that is up to 0.1 eV per atom above the lowest, with another gap and another ranking of the magnetic orders.", "The moments on plutonium are the spins alone, without the orbital moment, which opposes the spin and is usually as large or larger. The real moments on plutonium, and their order, may be quite different, or they may vanish. With five 5f electrons plutonium's real moment is about 1 μB at most, and with six it is zero, so a larger spin here doesn't mean a larger real moment.", "Plutonium has no stable isotope, so this crystal is radioactive.", "Its two gaps alone don't show whether spin–orbit coupling has inverted the bands.", "With spin–orbit coupling a gap in r²SCAN is usually too narrow, unless the bands are inverted, so it needn't be nearer the real one than the gap without.", "r²SCAN can choose the wrong magnetic order, or give one to a crystal that really has none."], "caution": "Some of these results are doubtful; see the notes after them.", "structure": {"cell": {"a": 8.592}, "sites": [["Ba", "8c", 0.25, 0.25, 0.25], ["Pu", "4a", 0, 0, 0], ["Ta", "4b", 0.5, 0.5, 0.5], ["O", "24e", 0.268, 0, 0]], "relaxed_in": "r²SCAN", "before_relaxation": {"source": "a calculated one from the Materials Project", "space_group": "Fm-3m", "cell": {"a": 8.629}, "sites": [["Ba", "8c", 0.25, 0.25, 0.25], ["Pu", "4a", 0, 0, 0], ["Ta", "4b", 0.5, 0.5, 0.5], ["O", "24e", 0.2657, 0, 0]]}}, "values": {"formation_energy_eV_per_atom": -3.313, "energy_above_hull_meV_per_atom": 9, "cohesive_energy_eV_per_atom": 6.54, "band_gap_eV": 0.84, "gap_is_direct": true, "least_direct_gap_eV": 0.84, "density_g_per_cm3": 8.33, "volume_Å3_per_atom": 15.86, "magnetic_order": "ferromagnetic", "kind_of_order_is_decided_in_this_method": false, "net_moment_μB_per_formula_unit": 5.0, "formation_energy_with_spin_orbit_eV_per_atom": -3.305, "band_gap_with_spin_orbit_eV": 0.29, "dimensions_of_bonding": 3, "is_polar": false, "nearest_neighbours_Å": {"Ta–O": 1.99, "Pu–O": 2.3, "Ba–O": 3.04}, "neighbours": {"Ba": "12 O at 3.04 Å [BaO₁₂ cuboctahedron]", "Pu": "6 O at 2.30 Å [PuO₆ octahedron]", "Ta": "6 O at 1.99 Å [TaO₆ octahedron]", "O": "1 Ta at 1.99 Å, 1 Pu at 2.30 Å and 4 Ba at 3.04 Å"}, "shortest_distances_of_other_pairs_Å": {"Ba–Pu": 3.72, "Ba–Ta": 3.72}, "lowest_mixture_of_other_formulas": [{"formula": "Ba4Ta2O9", "space_group": "P6_3/m", "share_of_atoms": 0.75, "formation_energy_eV_per_atom": -3.232, "structure_is_from": "the Materials Project"}, {"formula": "Pu2O3", "space_group": "Ia-3", "share_of_atoms": 0.25, "formation_energy_eV_per_atom": -3.435, "structure_is_from": "the Materials Project"}], "energy_above_that_mixture_meV_per_atom": -30}, "notes_on_the_results": {"notes": ["Through its 12 O, Ba shares faces with 6 Ba, 4 Pu and 4 Ta, and corners with 12 Ba. Through its 6 O, Pu shares faces with 8 Ba, and corners with 6 Ta. Through its 6 O, Ta shares faces with 8 Ba, and corners with 6 Pu.", "The crystal lies 9 meV per atom above another structure of this formula, one built by analogy with a form of Ba₂CeTaO₆, in space group C2/m. That structure has a formation energy of −3.322 eV per atom and 15.7 Å³ per atom, and is listed with 10 atoms in its primitive cell. On its own mesh of k-points, that structure's gap is 1.0 eV in r²SCAN (a full calculation may find another magnetic order, and a gap that differs by about 1 eV).", "The magnetic order is undecided, since the lowest states are too close to rank with confidence.", "The gap depends on the order: in r²SCAN and on the same k-points, another state, with opposed spins and no net moment, has a gap that is 0.16 eV wider.", "A distortion to a lower symmetry strains the crystal by up to 0.6%, which is averaged out in the structure that is given. Before that averaging, Pu has 6 O (4 at 2.29 and 2 at 2.33 Å).", "The band gap is direct, at Γ. Both edges of the gap belong to the majority spin. r²SCAN puts the filled 5f levels of plutonium too high and the empty ones too low, so the real gap may be much wider than r²SCAN's, as it was by 1.5 to 2 eV in our tests of three dioxides."]}, "run_times": {"relaxation_and_ground_state": ["r²SCAN single point, 17 runs (spin-polarised): from 10 s (10 atoms, 4×4×4 k-mesh) to 65 s (20 atoms, 32 k-points, light settings) on 4 vCPUs (Intel Xeon), summing to 8.0 min.", "r²SCAN single point, 2 runs (20 atoms, spin-polarised): 68 s (108 k-points) and 75 s (256 k-points) on 16 vCPUs (Intel Xeon).", "r²SCAN relaxation, 3 runs (spin-polarised): from 29 s (10 atoms, 6×6×6 k-mesh, 5 steps) to 60 s (20 atoms, 108 k-points, 6 steps) on 16 vCPUs, summing to 2.0 min.", "r²SCAN single point with band energies (10 atoms, 6×6×6 k-mesh, bands at 94 k-points, spin-polarised): 15 s on 16 vCPUs (Intel Xeon).", "r²SCAN single point with band energies, 2 runs (10 atoms, spin-polarised): 18 s (75 k-points, bands at 11 k-points) and 34 s (6×6×6 k-mesh, bands at 20 k-points) on 4 vCPUs (Intel Xeon).", "r²SCAN+SOC single point with band energies (10 atoms, 75 k-points, bands at 11 k-points): 2.3 min on 4 vCPUs (Intel Xeon).", "r²SCAN+SOC single point with band energies (10 atoms, 75 k-points, with a search for the band edges over many further k-points): 82 s on 16 vCPUs (Intel Xeon).", "Together these used 2.4 vCPU-hours."]}}